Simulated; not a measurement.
{"formula": "AgSeO3", "space_group": "C2/m", "property": "phonon spectrum", "method": {"name": "harmonic phonons by finite displacements in r²SCAN+rVV10", "program": "Our DFT code for the forces and phonopy 4.13 for the dynamical matrices, with our own scripts for the force constants, their interpolation and the sums", "known_error": "In our tests of r²SCAN, 11 of 136 crystals with a measured structure had an imaginary mode, and in 7 crystals whose lowest mode was at 20i to 73i cm⁻¹, VASP's lay within 9 cm⁻¹ of it. Those tests had phonopy's usual interpolation, and not this one, which hasn't been tested against measurement. It's least sure for the softest sound waves, which it can make too stiff or too soft, above all in layers, chains or molecules."}, "notes": ["The force constants are from frozen waves at 6 distinct wavevectors, on a superlattice that is at least 9 Å across.", "The LO–TO splitting is from Born charges and ε∞ found by perturbation theory in our DFT code with PBEsol+U, on the crystal as relaxed in PBEsol+U, with a U of 5 eV on Ag, so the longitudinal modes and the highest frequency are less sure than the rest.", "The optical frequencies at Γ are without the shift of the longitudinal modes.", "The zone's boundary is listed only where a wave doubles the cell.", "A negative frequency is an imaginary one.", "Wavevectors q are in the reciprocal axes of the conventional cell. After ≡ comes the shortest equivalent one.", "The remaining notes are on the crystal's structure and ground state.", "Without a U, the gap in r²SCAN+rVV10 of a compound with moments on an open d shell can be several times too narrow.", "r²SCAN+rVV10 can choose the wrong magnetic order, or give one to a crystal that really has none."], "caution": "Some of these results are doubtful; see the notes after them.", "structure": {"cell": {"a": 6.385, "b": 7.591, "c": 7.249, "beta": 117.92}, "sites": [["Ag", "4e", 0.25, 0.25, 0], ["Se", "4i", 0.1647, 0, 0.3554], ["O", "4i", 0.1286, 0, 0.848], ["O", "8j", 0.2728, 0.1787, 0.2915]], "relaxed_in": "r²SCAN+rVV10", "starting_structure": "a calculated one, made by putting other elements into a structure from the Materials Project or the Crystallography Open Database and relaxing it with the learned potential PET-OMat"}, "values": {"has_imaginary_modes": true, "most_imaginary_frequency_cm-1": -43, "most_imaginary_at": "q = (1, 0, 0) ≡ (0, 1, 0)", "highest_frequency_cm-1": 810, "optical_frequencies_at_gamma_cm-1": [61, 80, 82, 94, 106, 137, 147, 166, 176, 229, 230, 262, 277, 299, 301, 307, 384, 442, 443, 461, 515, 601, 604, 733, 739, 790, 802], "highest_longitudinal_frequency_at_gamma_cm-1": 808, "frequencies_at_zone_boundary_cm-1": {"q = (1, 0, 0) ≡ (0, 1, 0)": [-43, 44, 67, 69, 75, 87, 89, 105, 129, 142, 160, 182, 208, 213, 256, 301, 304, 314, 329, 365, 418, 462, 473, 517, 592, 622, 743, 772, 791, 810], "q = (1, 0, 1/2) ≡ (0, 1, 1/2)": [-25, 34, 36, 82, 83, 94, 95, 97, 129, 132, 164, 170, 219, 224, 254, 286, 299, 315, 318, 385, 417, 461, 470, 518, 594, 620, 753, 759, 797, 804], "q = (0, 0, 1/2)": [-10, 40, 49, 52, 84, 86, 95, 100, 127, 154, 162, 178, 215, 232, 262, 276, 296, 317, 318, 371, 437, 461, 467, 515, 602, 608, 735, 737, 794, 802], "q = (1/2, 1/2, 0)": [17, 45, 63, 68, 72, 81, 99, 102, 107, 122, 186, 191, 222, 224, 257, 260, 304, 318, 339, 359, 441, 446, 487, 494, 605, 618, 748, 750, 796, 806], "q = (1/2, 1/2, 1/2)": [32, 35, 62, 68, 78, 85, 101, 106, 106, 120, 185, 196, 218, 225, 256, 258, 303, 317, 343, 350, 440, 453, 488, 494, 611, 613, 744, 749, 796, 804]}, "dispersion_cm-1": {"(ζ, 0, 0)": {"ζ = 0": [0, 0, 0, 61, 80, 82, 95, 106, 137, 154, 166, 176, 229, 230, 262, 278, 299, 307, 311, 384, 443, 444, 461, 515, 605, 653, 733, 739, 790, 805], "ζ = 1/2*": [31, 35, 54, 62, 81, 86, 89, 103, 121, 133, 178, 187, 211, 217, 265, 284, 305, 315, 322, 371, 433, 452, 465, 512, 602, 633, 743, 749, 789, 809], "ζ = 1": [-43, 44, 67, 69, 75, 87, 89, 105, 129, 142, 160, 182, 208, 213, 256, 301, 304, 314, 329, 365, 418, 462, 473, 517, 592, 622, 743, 772, 791, 810]}, "(0, ζ, 0)": {"ζ = 0": [0, 0, 0, 61, 80, 83, 94, 107, 138, 147, 166, 176, 230, 230, 262, 277, 299, 301, 307, 384, 442, 443, 461, 532, 601, 605, 739, 776, 790, 802], "ζ = 1/2*": [25, 40, 53, 64, 73, 84, 93, 107, 122, 130, 170, 181, 233, 239, 240, 259, 300, 318, 338, 361, 432, 453, 491, 503, 596, 611, 745, 768, 797, 805], "ζ = 1": [-43, 44, 67, 69, 75, 87, 89, 105, 129, 142, 160, 182, 208, 213, 256, 301, 304, 314, 329, 365, 418, 462, 473, 517, 592, 622, 743, 772, 791, 810]}, "(0, 0, ζ)": {"ζ = 0": [0, 0, 0, 61, 80, 82, 94, 106, 137, 148, 166, 176, 229, 230, 262, 278, 299, 305, 307, 384, 443, 452, 461, 515, 604, 605, 733, 739, 790, 803], "ζ = 1/4*": [-8, 24, 34, 69, 70, 84, 98, 103, 131, 151, 165, 177, 222, 230, 262, 277, 298, 307, 314, 378, 439, 461, 461, 515, 602, 607, 734, 738, 792, 802], "ζ = 1/2": [-10, 40, 49, 52, 84, 86, 95, 100, 127, 154, 162, 178, 215, 232, 262, 276, 296, 317, 318, 371, 437, 461, 467, 515, 602, 608, 735, 737, 794, 802]}}, "density_of_states": {"bin_width_cm-1": 50, "percent_of_modes": [7, 16, 10, 7, 7, 7, 10, 3, 4, 7, 3, 1, 6, 0, 4, 6, 3], "percent_imaginary": 0.7}, "mean_frequency_cm-1": null, "zero_point_energy_meV_per_atom": null, "vibrational_entropy_J_per_K_mol_atoms": null, "isochoric_heat_capacity_J_per_K_mol_atoms": null}, "ground_state": {"method": "r²SCAN+rVV10", "program": "our DFT code", "energy_above_hull_meV_per_atom": 56, "magnetic_order": "antiferromagnetic"}, "notes_on_the_results": {"notes": ["For the interpolation, each force constant, apart from the dipoles' part, which is summed by Ewald's method, is shared among its pair's periodic images, with weights that fall as the seventh power of their distance, and the shares are then adjusted to meet Born and Huang's conditions of rotational invariance and zero stress. That leaves the modes at the superlattice's own wavevectors as they were calculated.", "There are imaginary modes at 3 of the 6 wavevectors that were calculated. The lowest calculated mode is 43i cm⁻¹ at the zone-boundary point q = (1, 0, 0) ≡ (0, 1, 0). It has 49% of its kinetic energy on O, 39% on Ag and 12% on Se. O moves furthest. So the crystal would distort at 0 K, unless zero-point motion prevents it. Heat can make such a structure stable, which harmonic phonons can't show.", "The sums over the modes don't count as values, since they need every mode to be real. With every imaginary mode, which is 0.7% of all, taken as a real one of the same size, the sums over the zone give a mean frequency of 321 cm⁻¹, a zero-point energy of 59.7 meV per atom, and at 298 K an entropy of 26.4 and a heat capacity of 19.7 J/(K·mol of atoms). The lowest gap in the spectrum runs from 154 to 160 cm⁻¹.", "The forces are those of its calculated antiferromagnetic order at 0 K.", "The dispersion's lines are in the reciprocal axes of the conventional cell, and run from Γ up to the wave that doubles the primitive cell. A point with * is interpolated, which is least sure for the lowest branches, and can make a real mode imaginary, or an imaginary one real. At ζ = 0 the longitudinal modes have their shift for that direction. On a superlattice under 10 Å across, a low mode with * can be off by half or more, as one was in our test of HfVGe.", "The remaining notes are on the crystal's structure and ground state.", "Another structure of this formula, one built by analogy in space group Pnma, lies 36 meV per atom below the crystal."]}, "run_times": {"this_property": ["Our DFT code, r²SCAN+rVV10 single point, 81 runs (spin-polarised): from 28 s to 2.6 min (both of those: 20 atoms, 192 k-points) on 16 vCPUs, summing to 98 min.", "Our DFT code, PBEsol+U single point, 4 runs (20 atoms, spin-polarised): from 8 s (16 k-points, light settings) to 19 s (32 k-points) on 4 vCPUs (AMD EPYC), summing to 47 s.", "Our DFT code, PBEsol+U single point (20 atoms, 128 k-points, spin-polarised): 13 s on 16 vCPUs (AMD EPYC).", "Our DFT code, PBEsol+U search for the lowest filling of the orbitals, 2 runs (20 atoms, 8 k-points, spin-polarised, light settings): 7 to 18 s each on 4 vCPUs (AMD EPYC).", "Our DFT code, PBEsol+U relaxation, 3 runs (20 atoms, spin-polarised): from 15 s (60 k-points, 2 steps) to 37 s (72 k-points, 11 steps) on 16 vCPUs (AMD EPYC), summing to 71 s.", "Our DFT code, PBEsol+U single point with band energies, 2 runs (20 atoms, 120 k-points, spin-polarised): 18 s (bands at 27 k-points) and 58 s (bands at 148 k-points) on 16 vCPUs (AMD EPYC).", "Our DFT code, PBEsol+U DFPT permittivity and Born charges with their ground state (20 atoms, 120 k-points, 1,200-point k-mesh for the field's response in a reduced basis, spin-polarised): 11 min on 32 vCPUs (Intel Xeon).", "phonopy, phonon spectrum and thermal properties from given force constants (10 atoms): 3 s on 4 vCPUs (AMD EPYC).", "phonopy, phonon spectrum and thermal properties from given force constants (10 atoms): 44 s on 1 vCPU (Intel Xeon).", "phonopy, phonon density of states from given force constants (10 atoms): 16 s on 1 vCPU (Intel Xeon).", "phonopy, phonon dispersion from given force constants (10 atoms): 1 s on 1 vCPU (Intel Xeon).", "Together these used 33 vCPU-hours."]}}